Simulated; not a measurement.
{"formula": "Cu2CdGeTe3S", "space_group": "Cm", "property": "band gap under pressure", "method": {"name": "r²SCAN+rVV10, from cells of slightly less and more volume with the shape and atoms relaxed, at 0 K", "program": "dft", "known_error": "In our tests of r²SCAN on nine mostly stiff crystals without moments, the gap's dE/d ln V was on average 1.0 eV from the measured one and its dE/dP 7 meV per GPa, though a soft crystal's error per GPa can be many times that."}, "notes": ["The remaining notes are on the crystal's structure and ground state.", "The ground state's two gaps alone don't show whether spin–orbit coupling has inverted the bands.", "r²SCAN+rVV10 puts Cu's and Ag's filled d levels too high, so such a compound's gap is typically 0.6 to 1.1 eV too narrow, and can close."], "caution": "Some of these results are doubtful; see the notes after them.", "structure": {"cell": {"a": 8.445, "b": 8.477, "c": 7.086, "beta": 125.56}, "sites": [["Cu", "4b", 0, 0.2242, 0], ["Cd", "2a", 0.4713, 0, 0.4572], ["Ge", "2a", 0.0076, 0, 0.4664], ["Te", "2a", 0.6253, 0, 0.1921], ["Te", "4b", 0.1309, 0.2377, 0.7524], ["S", "2a", 0.0962, 0, 0.2144]], "relaxed_in": "r²SCAN+rVV10", "starting_structure": "a calculated one from the Open Quantum Materials Database"}, "values": {"gap_slope_with_pressure_meV_per_GPa": 21.4, "gap_slope_with_log_volume_eV": -1.27, "least_direct_gap_slope_with_log_volume_eV": -2.99, "hydrostatic_bulk_modulus_GPa": 59.3}, "ground_state": {"method": "r²SCAN+rVV10", "program": "dft", "energy_above_hull_meV_per_atom": 34, "band_gap_eV": 0.21, "band_gap_with_spin_orbit_eV": 0.13, "magnetic_order": "none"}, "notes_on_the_results": {"notes": ["With 1% less and more volume (steps of 0.01 in ln V), and the shape and atoms relaxed, the pressure changes by +0.61 and −0.58 GPa, which is a bulk modulus of 59.3 GPa. Each 1% of volume changes a by 0.33%, b by 0.31% and c by 0.34%, and the angles too.", "The r²SCAN+rVV10 gap changes by +13 meV when squeezed and by −12 meV when stretched, so dE/d ln V is −1.27 eV and dE/dP is 21.4 meV per GPa.", "The least direct gap changes by +30 meV when squeezed and by −30 meV when stretched, so its dE/d ln V is −2.99 eV and its dE/dP is 50.4 meV per GPa.", "Spin–orbit coupling may invert the bands, and these values, which leave it out, could then be far off."]}, "run_times": {"this_property": ["r²SCAN+rVV10 relaxation in a fixed cell, 7 runs (8 atoms, 200 k-points): from 13 s (1 step) to 38 s (5 steps) on 16 vCPUs (AMD EPYC), summing to 2.8 min.", "r²SCAN+rVV10 single point with band energies, 3 runs (8 atoms, bands at 172 k-points): from 11 s to 20 s (both of those: 120 k-points) on 16 vCPUs, summing to 42 s.", "Together these used 56 vCPU-minutes."]}}